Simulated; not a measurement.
{"formula": "Ti2NiRuSb2", "space_group": "I-42d", "property": "Seebeck coefficient against doping and temperature", "of": {"carriers": "electrons"}, "method": {"name": "Boltzmann equation at a constant relaxation time, on HSE06's bands with spin–orbit coupling, as our own script fitted them to its levels and r²SCAN's", "program": "The DFT code and BoltzTraP2 26.3.1", "known_error": "In our tests on 16 doped crystals with gaps under 1 eV in r²SCAN, it missed 66 measured coefficients by 20 μV/K in the median, and nine in ten by under 70."}, "notes": ["BoltzTraP2 interpolated the bands from 148 k-points that symmetry leaves distinct, and misses further points near the edges by about 2 meV.", "In an intermetallic compound of a transition metal, HSE06 can make the gap far too wide.", "Each mass is that of one parabolic band with as many electrons and the same conductivity or Seebeck coefficient. Those are of the electrons alone, and count the undoped crystal's own among them.", "The values without an axis are for grains of all orientations side by side.", "While one sign of carrier conducts, the coefficient depends on how the relaxation time changes with energy, and not on its length. The second set of values has scattering in proportion to the density of states, which in doped crystals missed measurements by more, nearly always falling short, and sometimes had the wrong sign.", "The highest power factor is sought among the dopings of 10¹⁷ to 10²¹ per cm³ that give the coefficient the carriers' own sign, and leave the Fermi level within 0.5 eV of the gap.", "Doping only moves the Fermi level in the static crystal's bands, which is crude at 10²¹ per cm³. Phonon drag and polarons are left out, and whether the crystal can be so doped or so heated isn't calculated."], "caution": "Some of these results are doubtful; see the notes after them.", "values": {"net_doping_per_cm3": [1e+18, 1e+19, 1e+20, 1e+21], "seebeck_coefficient_microvolt_per_K": {"300 K": [-535, -339, -158, -47], "600 K": [-620, -434, -243, -89], "900 K": [-116, -434, -294, -122]}, "seebeck_coefficient_with_scattering_by_density_of_states_microvolt_per_K": {"300 K": [-478, -283, -110, -27], "600 K": [-563, -376, -188, -55], "900 K": [-235, -399, -239, -81]}, "seebeck_coefficient_by_axis_microvolt_per_K": {"a": {"300 K": [-538, -342, -161, -49], "600 K": [-626, -438, -247, -91], "900 K": [-182, -447, -298, -123]}, "c": {"300 K": [-523, -326, -144, -35], "600 K": [-591, -415, -224, -78], "900 K": [109, -370, -277, -115]}}, "conductivity_over_relaxation_time_1e18_per_ohm_m_s": {"300 K": [0.031, 0.31, 2.9, 24], "600 K": [0.028, 0.27, 2.7, 23], "900 K": [0.11, 0.27, 2.5, 22]}, "conductivity_over_relaxation_time_by_axis_1e18_per_ohm_m_s": {"a": {"300 K": [0.037, 0.36, 3.5, 30], "600 K": [0.034, 0.34, 3.3, 29], "900 K": [0.13, 0.34, 3.1, 28]}, "c": {"300 K": [0.019, 0.19, 1.7, 10], "600 K": [0.015, 0.15, 1.4, 9.8], "900 K": [0.075, 0.14, 1.2, 9.4]}}, "undoped_seebeck_coefficient_microvolt_per_K": {"600 K": 1, "900 K": 5}, "undoped_seebeck_coefficient_with_scattering_by_density_of_states_microvolt_per_K": {"600 K": -93, "900 K": -146}, "undoped_seebeck_coefficient_by_axis_microvolt_per_K": {"a": {"600 K": -91, "900 K": -66}, "c": {"600 K": 268, "900 K": 227}}, "undoped_conductivity_over_relaxation_time_1e18_per_ohm_m_s": {"600 K": 0.0046, "900 K": 0.11}, "undoped_conductivity_over_relaxation_time_by_axis_1e18_per_ohm_m_s": {"a": {"600 K": 0.0052, "900 K": 0.12}, "c": {"600 K": 0.0035, "900 K": 0.078}}, "undoped_carriers_of_each_sign_per_cm3": {"600 K": 8.6e+16, "900 K": 2.2e+18}, "fermi_level_above_the_conduction_band_bottom_eV": {"300 K": [-0.1, -0.04, 0.04, 0.22], "600 K": [-0.25, -0.13, 0.0, 0.21], "900 K": [-0.35, -0.25, -0.06, 0.19]}, "conductivity_mass_in_electron_masses": {"300 K": [0.92, 0.92, 0.97, 1.2], "600 K": [1.0, 1.0, 1.1, 1.2], "900 K": [1.1, 1.1, 1.1, 1.3]}, "seebeck_mass_in_electron_masses": {"300 K": [1.4, 1.4, 1.4, 1.6], "600 K": [1.5, 1.5, 1.5, 1.6], "900 K": [1.5, 1.5, 1.5, 1.5]}, "highest_power_factor_over_relaxation_time_1e10_W_per_m_K2_s": {"300 K": 7.4, "600 K": 20, "900 K": 34}, "doping_at_that_power_factor_per_cm3": {"300 K": 2e+20, "600 K": 4e+20, "900 K": 7e+20}, "seebeck_coefficient_at_that_power_factor_microvolt_per_K": {"300 K": -128, "600 K": -137, "900 K": -150}, "gap_of_these_bands_eV": 0.75}, "structure": {"cell": {"a": 6.019, "c": 12.003}, "sites": [["Ti", "8d", 0.2546, 0.25, 0.125], ["Ni", "4a", 0, 0, 0], ["Ru", "4b", 0, 0, 0.5], ["Sb", "8d", 0.7622, 0.25, 0.125]], "relaxed_in": "r²SCAN", "starting_structure": "a calculated one from the Open Quantum Materials Database"}, "ground_state": {"method": "r²SCAN", "program": "dft", "energy_above_hull_meV_per_atom": 0, "magnetic_order": "none"}, "notes_on_the_results": {"notes": ["The bands are r²SCAN's, corrected by a fit to HSE06's own levels at 35 k-points. Near the edges the fit misses a point that is left out of it by about 8 meV, on average.", "The bands have a gap of 0.75 eV, against a gap of 0.47 eV in r²SCAN with spin–orbit coupling. HSE06 was made self-consistent on a thin k-mesh, which can widen a narrow gap by about 0.05 eV.", "Within 0.3 eV of their bottom, the conduction bands have minima at a point near k = (0, 0, 0.69) (2 valleys). Here k is in the reciprocal axes of the conventional cell. Valleys with a barrier of under 15 meV between them count as one.", "The undoped crystal's own electrons and holes change the coefficient by 10 μV/K or more up to 10¹⁸ per cm³ at 600 K and up to 10¹⁹ at 900 K, and the second set's often at heavier doping and lower temperature too. Those values hang on the gap, and on giving electrons and holes the same relaxation time.", "The undoped values hang on the gap, and the coefficient above all on the assumption that electrons and holes have the same relaxation time. At 600 and 900 K the two sets disagree even in its sign, so the bands alone don't settle it. At 600 K they hold only for a perfect crystal, since a real one's defects can outnumber so few carriers. At 300 K the gap is too wide for the sums to give them.", "The remaining notes are on the crystal's structure and ground state.", "Without spin–orbit coupling, a narrow gap in r²SCAN of a compound of Sb, Te, Hg or Tl can be too wide as well as too narrow."]}, "run_times": {"this_property": ["r²SCAN+SOC single point with band energies, 6 runs (12 atoms, 5×5×5 k-mesh): from 13 s (bands at 5 k-points) to 48 s (bands at 52 k-points) on 16 vCPUs, summing to 2.5 min.", "Gaussian-process model of a hybrid's correction to the bands, 3 runs: 1 to 2 s each on 4 vCPUs (Intel Xeon), summing to 5 s.", "HSE06+SOC single point with band energies, 3 runs (12 atoms, 16 k-points, light settings): from 3.0 min to 4.1 min (both of those: bands at 9 k-points) on 16 vCPUs (AMD EPYC), summing to 10 min.", "BoltzTraP2, band interpolation and Boltzmann transport (12 atoms, 28 bands, 148 irreducible k-points): 8 s on 4 vCPUs (Intel Xeon).", "BoltzTraP2, band interpolation and search for valleys (12 atoms, 28 bands, 148 irreducible k-points): 3 s on 4 vCPUs (Intel Xeon).", "Together these used 3.4 vCPU-hours."]}}